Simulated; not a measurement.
{"formula": "CuScS2", "space_group": "P3m1", "property": "Raman spectrum", "method": {"name": "harmonic modes at Γ, from force constants, Born charges and Raman tensors by perturbation theory in r²SCAN, with Placzek's formula for a powder's areas at 532 nm and 300 K, off resonance", "program": "The DFT code, with our own scripts for the modes, their symmetries and their areas", "known_error": "In our tests on 40 insulators, half of 110 measured Raman lines were met within 1.4%, and nine in ten within 7%; the line of largest area was the one that is measured strongest in 8 of 10 crystals (whose spectra we took from memory), and no efficiency was set against a measured one."}, "notes": ["Strongest means of largest area. Widths aren't calculated, and a narrow line may stand taller.", "Only a few kinds of bond are examined in naming a mode's motion, so it may also stretch others.", "The remaining notes are on the crystal's structure and ground state.", "r²SCAN puts Cu's and Ag's filled d levels too high, so such a compound's gap is typically 0.6 to 1.1 eV too narrow, and can close."], "caution": "Some of these results are doubtful; see the notes after them.", "values": {"lines_allowed_by_symmetry": 6, "strongest_line_cm-1": 100, "strongest_line_percent_of_area": 40, "strongest_line_efficiency_1e-9_per_cm_per_sr": 3700, "total_efficiency_1e-9_per_cm_per_sr": 9300, "lines": [{"frequency_cm-1": 100, "symmetry": "E", "area_percent_of_strongest": 100, "kinetic_energy_and_motion": "Cu 51%, Sc 30%, S 18%"}, {"frequency_cm-1": 182, "symmetry": "A1", "area_percent_of_strongest": 30, "kinetic_energy_and_motion": "Cu 60%, S 25%, Sc 15%; stretches Cu–S"}, {"frequency_cm-1": 238, "symmetry": "E", "area_percent_of_strongest": 25, "kinetic_energy_and_motion": "S 61%, Sc 31%; stretches Cu–S"}, {"frequency_cm-1": 252, "symmetry": "E", "area_percent_of_strongest": 4, "kinetic_energy_and_motion": "S 84%"}, {"frequency_cm-1": 293, "symmetry": "A1", "area_percent_of_strongest": 69, "kinetic_energy_and_motion": "S 59%, Sc 40%"}, {"frequency_cm-1": 371, "symmetry": "A1", "area_percent_of_strongest": 21, "kinetic_energy_and_motion": "S 79%, Sc 19%; stretches Cu–S"}], "optical_modes_by_where_symmetry_allows_them": {"Raman and infrared": "3A1 + 3E"}, "mean_electronic_permittivity": 9.35}, "structure": {"cell": {"a": 3.735, "c": 5.997}, "sites": [["Cu", "1a", 0, 0, 0], ["Sc", "1b", "1/3", "2/3", 0.3989], ["S", "1a", 0, 0, 0.6232], ["S", "1c", "2/3", "1/3", 0.1401]], "relaxed_in": "r²SCAN", "starting_structure": "a measured one from the Crystallography Open Database"}, "ground_state": {"method": "r²SCAN", "program": "dft", "energy_above_hull_meV_per_atom": 0, "magnetic_order": "none"}, "notes_on_the_results": {"notes": ["The line at 293 cm⁻¹ is 69% as strong as the strongest, so the calculation's error could make them change places.", "For the three strongest lines, the sites with at least 15% of the kinetic energy are: Cu (51%), Sc (30%) and S1 (18%) in the E line at 100 cm⁻¹; S2 (56%) and Sc (40%) in the A1 line at 293 cm⁻¹; Cu (60%), S2 (23%) and Sc (15%) in the A1 line at 182 cm⁻¹. An element's sites are numbered in the structure's order.", "With a least direct gap of only 1.74 eV in r²SCAN, the Raman strengths are rough, and in our test a gap of 1.2 eV gave ZnO the wrong strongest line. They grow fast as a gap narrows, so any error in the gap shows in them, and a laser of 2.33 eV that is near the real gap, or above it, gives other strengths, by resonance.", "Polar modes are given at their transverse frequencies, with only the Raman area that is scattered within about 15 cm⁻¹ of those. Their longitudinal and oblique waves scatter at other frequencies, up to 395 cm⁻¹, and are left out of the lines, the total and the shares.", "A separate calculation of its harmonic spectrum, by frozen waves, found no imaginary mode at its own wavevectors."]}, "run_times": {"this_property": ["r²SCAN DFPT Γ-point phonons, permittivity and Born charges with their ground state (4 atoms, 243 k-points, further k-points of its own for the field's response): 38 s on 4 vCPUs (AMD EPYC).", "r²SCAN DFPT Raman tensors and χ⁽²⁾ with their ground state (4 atoms, 144 k-points, 1,352-point k-mesh for the density and further k-points of its own for the field's response): 50 s on 16 vCPUs (AMD EPYC).", "Together these used 16 vCPU-minutes."]}}